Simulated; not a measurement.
{"formula": "Mn5Co6Ru", "space_group": "Cmmm", "property": "electric field gradients and quadrupole couplings", "method": {"name": "r²SCAN", "program": "dft", "known_error": "In our tests on 74 crystals, none a known magnet or with a U, 83 quadrupole couplings lay typically 10% from the measured ones, but small ones can be far off, and in four salts with nearly degenerate d orbitals Fe's Mössbauer splittings were mostly 1.6 to 3 times too large."}, "notes": ["The gradients are for atoms at rest. Vzz is the tensor's principal value of largest size. A coupling is the size of eQVzz/h, for the isotope's tabulated quadrupole moment Q (Stone, IAEA, INDC(NDS)-0833, 2021). A site's number counts its element's sites in the structure's order.", "The gradients are those of the magnetic state, whose order, uneven filling of the orbitals or slight distortion can give a site a gradient or an asymmetry that the structure's symmetry forbids. Where it makes a site's atoms differ, the largest is given. An NQR line leaves out the hyperfine field of that order, which would split it.", "The remaining notes are on the crystal's structure and ground state.", "r²SCAN puts the magnetic metals Cr, Fe and Co too low in energy beside many of their compounds, so one that has been made can seem unstable, most of all where that element is among its competing phases.", "r²SCAN can give a metal moments that are too large, or that the real one lacks, and can choose the wrong order.", "r²SCAN's large moments on Mn made several metals' volumes over 5% too large in our tests."], "caution": "Some of these results are doubtful; see the notes after them.", "structure": {"cell": {"a": 4.07, "b": 12.197, "c": 5.745}, "sites": [["Mn", "2a", 0, 0, 0], ["Mn", "4i", 0, 0.3322, 0], ["Mn", "4j", 0, 0.3308, 0.5], ["Co", "4l", 0, 0.5, 0.2524], ["Co", "8n", 0, 0.1653, 0.2512], ["Ru", "2d", 0, 0, 0.5]], "relaxed_in": "r²SCAN", "starting_structure": "a calculated one from the Alexandria database"}, "values": {"sites": {"Mn1": {"Vzz_1e21_V_per_m2": -0.53, "asymmetry": 0.7, "isotope": "55Mn", "quadrupole_coupling_size_MHz": 4.22, "highest_NQR_line_MHz": 1.17}, "Mn2": {"Vzz_1e21_V_per_m2": 0.09, "asymmetry": 0.22, "isotope": "55Mn", "quadrupole_coupling_size_MHz": 0.743, "highest_NQR_line_MHz": 0.221}, "Mn3": {"Vzz_1e21_V_per_m2": -0.17, "asymmetry": 0.33, "isotope": "55Mn", "quadrupole_coupling_size_MHz": 1.39, "highest_NQR_line_MHz": 0.407}, "Co1": {"Vzz_1e21_V_per_m2": 1.56, "asymmetry": 0.96, "Vzz_axis": "along a", "isotope": "59Co", "quadrupole_coupling_size_MHz": 15.9, "highest_NQR_line_MHz": 3.06}, "Co2": {"Vzz_1e21_V_per_m2": 1.41, "asymmetry": 0.3, "Vzz_axis": "along its bonds to Mn and Ru", "isotope": "59Co", "quadrupole_coupling_size_MHz": 14.4, "highest_NQR_line_MHz": 3.05}, "Ru": {"Vzz_1e21_V_per_m2": 0.88, "asymmetry": 0.93, "isotope": "101Ru", "quadrupole_coupling_size_MHz": 9.84, "highest_NQR_line_MHz": 2.63}}}, "ground_state": {"method": "r²SCAN", "program": "dft", "energy_above_hull_meV_per_atom": 54, "magnetic_order": "ferromagnetic"}, "notes_on_the_results": {"notes": ["By Löwdin's projections, Co1's d orbitals hold 7.79 electrons, and dxy + dx²−y² − (dxz + dyz)/2 − dz² is +0.11, with z along the axis of Vzz; Co2's d orbitals hold 7.83 electrons, and dxy + dx²−y² − (dxz + dyz)/2 − dz² is +0.09, with z along the axis of Vzz. These counts move charge from anions to cations, so they compare only between sites with like neighbours, and to about 0.03 electron. A positive imbalance makes Vzz more positive, but uneven p orbitals, which aren't counted, often outweigh it.", "At Mn1, Mn2, Mn3 and Ru, a coarser mesh of k-points may change the gradient by up to a quarter, or by 0.04 × 10²¹ V/m² where it is small.", "Where the asymmetry is near 1, Vzz's sign and axis say little.", "The remaining notes are on the crystal's structure and ground state.", "The crystal's relaxation moved far from the starting structure.", "The crystal's relaxation began in space group P2/m with 12 atoms in the primitive cell, and ended within 0.03 Å of the higher symmetry of space group Cmmm.", "The ground state leaves out spin–orbit coupling, which is strong on Ru, and can change or remove the moments, and with them the order and any gap."]}, "run_times": {"this_property": ["r²SCAN single point with electric field gradients, 2 runs (12 atoms, spin-polarised): 46 s (576 k-points) and 59 s (1,344 k-points) on 16 vCPUs (AMD EPYC).", "r²SCAN single point (12 atoms, 576 k-points, spin-polarised): 69 s on 16 vCPUs (Intel Xeon).", "Together these used 46 vCPU-minutes."]}}